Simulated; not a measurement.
{"formula": "Bi2(AsO5)(OH)", "space_group": "Cm", "property": "relaxed structure and formation energy", "method": {"name": "r²SCAN", "program": "dft", "known_error": "On oxides and halides in our tests, it missed measured formation enthalpies by 0.07 eV per atom and volumes by 1% on average. Its competing phases and elements may have used any of our builds. Put on one zero, their energies agreed within 0.13 meV per atom in nine of ten, but about one magnetic run in fifty ended in another state."}, "notes": ["A learned potential took the relaxation's first steps, and DFT finished it. No distortion of lower symmetry was looked for, except any that an order of spins or orbitals brings, so the crystal may be unstable against one.", "The values with spin–orbit coupling rest on a further run, with no atom moved. All the others leave it out. In our tests on four compounds of Pb, formation energies lay 0.12 eV per atom below measured enthalpies on average without the coupling, and 0.03 below with it.", "The hull is built from a list of measured and predicted phases of these elements, in the same method. Most of those were relaxed by a learned potential and then loosely by DFT, which in a few left the potential's cell as it was.", "Without spin–orbit coupling, which lowers free atoms of Tl, Pb, Bi and Po, the cohesive energy is too high.", "A label such as O1 counts that element's sites, in the structure's order.", "Our list of phases has no other structure of this formula, so none was compared.", "With spin–orbit coupling a gap in r²SCAN is usually too narrow, so it needn't be nearer the real one than the gap without."], "values": {"formation_energy_eV_per_atom": -1.284, "energy_above_hull_meV_per_atom": 57, "cohesive_energy_eV_per_atom": 3.97, "band_gap_eV": 2.75, "gap_is_direct": false, "least_direct_gap_eV": 3.29, "density_g_per_cm3": 7.71, "volume_Å3_per_atom": 12.71, "magnetic_order": "none", "formation_energy_with_spin_orbit_eV_per_atom": -1.188, "band_gap_with_spin_orbit_eV": 2.4, "least_direct_gap_with_spin_orbit_eV": 3.0, "dimensions_of_bonding": 3, "is_polar": true, "nearest_neighbours_Å": {"H–O": 0.97, "As–O": 1.71, "Bi–O": 2.21}, "neighbours": {"Bi": "6 O at 2.21 to 2.65 Å [1 more O at 3.05 Å]", "H": "1 O at 0.97 Å, facing 2 O at 2.40 Å (O–H···O 124°)", "As": "5 O at 1.71 to 1.84 Å [AsO₅ square pyramid]", "O1": "1 H at 0.97 Å and 2 Bi at 2.43 Å (Bi–O–Bi 96°)", "O2, O4 and O5": "1 As at 1.78 to 1.84 Å and 2 Bi at 2.21 to 2.45 Å", "O3": "1 As at 1.71 Å and 2 Bi at 2.65 Å"}, "shortest_distances_of_other_pairs_Å": {"Bi–Bi": 3.63}, "lowest_mixture_of_other_formulas": [{"formula": "BiAsO4", "space_group": "I4_1/a", "share_of_atoms": 0.545, "formation_energy_eV_per_atom": -1.43, "structure_is_from": "the Materials Project"}, {"formula": "Bi24O33(AsO4)2", "space_group": "P222", "share_of_atoms": 0.304, "formation_energy_eV_per_atom": -1.328, "structure_is_by_analogy": true}, {"formula": "H2O", "space_group": "Cmc2_1", "share_of_atoms": 0.15, "formation_energy_eV_per_atom": -1.045, "structure_is_from": "the Materials Project"}], "energy_above_that_mixture_meV_per_atom": 57}, "measured": ["Measured on Bi2O(OH)AsO4 (atelestite (rhagite), P21/c): density 6.8 g/cm³."], "structure": {"cell": {"a": 7.686, "b": 7.456, "c": 5.688, "beta": 128.76}, "sites": [["Bi", "4b", 0, 0.2432, 0], ["H", "2a", 0.0125, 0, 0.5973], ["As", "2a", 0.4246, 0, 0.4011], ["O", "2a", 0.0944, 0, 0.813], ["O", "2a", 0.1499, 0, 0.3137], ["O", "2a", 0.6066, 0, 0.787], ["O", "2a", 0.5994, 0, 0.2958], ["O", "4b", 0.3675, 0.2335, 0.2944]], "relaxed_in": "r²SCAN", "before_relaxation": {"source": "a calculated one from the Alexandria database", "space_group": "Cm", "cell": {"a": 7.913, "b": 7.509, "c": 5.754, "beta": 127.37}, "sites": [["Bi", "4b", 0, 0.2437, 0], ["H", "2a", 0.0043, 0, 0.5931], ["As", "2a", 0.4091, 0, 0.3907], ["O", "2a", 0.08, 0, 0.805], ["O", "2a", 0.1419, 0, 0.3108], ["O", "2a", 0.5816, 0, 0.7729], ["O", "2a", 0.5875, 0, 0.2917], ["O", "4b", 0.3538, 0.2351, 0.2812]]}}, "notes_on_the_results": {"notes": ["Through its 6 O, Bi shares edges with 2 Bi and 2 As, and corners with 2 Bi (Bi–O–Bi 111°) and 1 As. Through its 5 O, As shares edges with 4 Bi, and corners with 2 Bi.", "The formation energy is relative to rhombohedral Bi, H₂ molecules, black As (not its usual form) and O₂ molecules.", "No moments survive from a start with parallel spins.", "The band gap is indirect, from the zone-boundary point k = (0, 1, 0) to the zone-boundary point k = (0, 0, 0.5). The least direct gap lies at the zone-boundary point k = (0, 0, 0.5). Here k is in the reciprocal axes of the conventional cell.", "Without spin–orbit coupling, a wide gap in r²SCAN of an oxide of Bi is typically within about 10% of the measured edge of absorption."]}, "run_times": {"relaxation_and_ground_state": ["The learned potential PET-MAD, first guess at the structure, which DFT may not use (10 atoms): 16 s on 4 vCPUs (AMD EPYC).", "r²SCAN single point, 2 runs (10 atoms): 7 s (48 k-points) and 20 s (75 k-points, spin-polarised) on 4 vCPUs (Intel Xeon).", "r²SCAN relaxation (10 atoms, 75 k-points, 10 steps): 38 s on 4 vCPUs (Intel Xeon).", "r²SCAN relaxation (10 atoms, 294 k-points, 2 steps): 11 s on 16 vCPUs (Intel Xeon).", "r²SCAN single point with band energies, 2 runs (10 atoms, 75 k-points): 11 s (bands at 30 k-points) and 40 s (bands at 145 k-points) on 4 vCPUs (Intel Xeon).", "r²SCAN+SOC single point with band energies, 2 runs (10 atoms, 48 k-points): 9 s (bands at 11 k-points) and 18 s (with a search for the band edges over many further k-points) on 16 vCPUs (Intel Xeon).", "Together these used 19 vCPU-minutes."]}}